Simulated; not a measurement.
{"formula": "Ag3Zn12Ga", "space_group": "P4/mmm", "property": "optical response and colour of a metal", "method": {"name": "r²SCAN", "program": "dft", "known_error": "In our tests on 21 metals, its reflectance near 633 nm missed the measured one by 4 percentage points in the median, but by 19 to 28 in copper, TiN and AuAl₂, and in an earlier test by 38 in VN."}, "notes": ["The spectrum is that of independent particles, without local fields or spin–orbit coupling. The free electrons' damping isn't calculated, but taken as 0.1 eV. The transitions between bands are smeared by 0.1 eV, and their lifetimes, which would smooth peaks and dips, are left out.", "A reflectance is a flat surface's at normal incidence, and the colour is that of its mirror reflection in daylight. They and ε are means over polarisations. The film is free-standing and has that mean ε, and the sunlight is AM1.5G. The sphere is far smaller than the wavelength, and a value for a range is a mean over photon energy.", "The lowest plasmon is taken as the first energy at which ε₁ rises through zero with an ε₂ under 2, or under 5 if that zero is sharp. The strongest peak of energy loss can lie far higher. Over 8 eV ε₁ often grazes zero, so the plasmon can be many eV wide, and another zero could have counted. Its energy hasn't been tested against measurement."], "structure": {"cell": {"a": 3.889, "c": 15.785}, "sites": [["Ag", "1a", 0, 0, 0], ["Ag", "2g", 0, 0, 0.2491], ["Zn", "1c", 0.5, 0.5, 0], ["Zn", "1d", 0.5, 0.5, 0.5], ["Zn", "2h", 0.5, 0.5, 0.2478], ["Zn", "4i", 0, 0.5, 0.1241], ["Zn", "4i", 0, 0.5, 0.3752], ["Ga", "1b", 0, 0, 0.5]], "relaxed_in": "r²SCAN", "starting_structure": "a calculated one from the Alexandria database"}, "values": {"unscreened_plasma_energy_of_free_electrons_eV": 8.66, "least_unscreened_plasma_energy_over_polarisations_eV": 7.95, "polarisation_of_plasmon_and_onset": "across c", "lowest_plasmon_eV": 11.5, "interband_onset_eV": null, "reflectance_percent": {"450 nm": 82, "550 nm": 85, "633 nm": 89, "650 nm": 89}, "permittivity_at_633_nm": {"ε1": -33, "ε2": 12}, "interband_ε2": {"0.5 eV": 94, "0.75 eV": 109, "1 eV": 68, "1.25 eV": 38, "1.5 eV": 22, "2 eV": 11, "3 eV": 6.8, "5 eV": 2.0}, "plasmonic_quality_−ε1/ε2_at_633_nm": 2.7, "colour_CIELAB": {"L*": 94, "a*": 2, "b*": 3, "C*": 3}, "sunlight_absorbed_by_an_opaque_piece_percent": 12, "daylight_through_a_10_nm_film_percent": 20, "width_of_hyperbolic_range_eV": 0.0, "absorption_of_a_small_sphere_in_water_um2_per_um3": {"400 to 700 nm": 7.4, "700 to 1350 nm": 0.93}, "mean_interband_ε2_from_800_to_2500_nm": 65}, "ground_state": {"method": "r²SCAN", "program": "dft", "energy_above_hull_meV_per_atom": 60, "magnetic_order": "none"}, "notes_on_the_results": {"notes": ["The free electrons' plasma energy is 8.66 eV (9.0 across c and 8.0 along c). The plasmon is given for light polarised across c, where the crystal conducts best. With the transitions between bands, the lowest plasmon lies at 11.50 eV, where that polarisation's ε₁ rises through zero and ε₂, with the free electrons' part, is 1.1.", "For light polarised across c, the ε₂ of the transitions between bands is already over 1 at 0.3 eV, the lowest energy that is looked at, so no onset is given. A clear window, in which it stays under 1 just above the plasmon, is looked for only where the plasmon lies under 5 eV.", "The absorption of a small sphere of it in water has no strong, clear peak between 0.5 and 5 eV, but rises to 172 μm² per μm³ by 5 eV. The sphere's plasmon needs ε₁ near −3.5 and a small ε₂."]}, "run_times": {"this_property": ["r²SCAN single point with independent-particle optics (16 atoms, 256 k-points, 128-point k-mesh for the optics, 185 bands, k·p interpolation between the k-points): 3.8 min on 4 vCPUs (Intel Xeon)."]}}